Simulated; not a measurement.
{"formula": "Cs2Y2NpSe6", "space_group": "C2/m", "property": "orbital make-up of the electronic states", "method": {"name": "r²SCAN+rVV10, with Löwdin's projections of the states", "program": "our DFT code", "known_error": "In our tests on 61 crystals, our DFT code and VASP agreed within 0.05 eV on a centre and 1 point on a share nine times in ten, but another choice of orbitals often changes a share by 10 to 60% of itself, and typically moves a centre by 0.1 eV, or by 0.3 for an early metal's d and 0.7 for a metal's p."}, "notes": ["Our DFT code projects the states on free atoms' orbitals, made orthogonal by Löwdin's method, and our own script averages over energy, so counts and shares are approximate.", "A shell's centre is the mean energy of the middle 80% of its filled states, over all its element's atoms, and its marks are the means around their 10% and 90% points. Its count includes its share of the bonds, so a formally empty shell has one too.", "Energies are from the valence-band top, and states are counted down to −12 eV, or −17 for Cs 5p, Y 4d, Np 6d and Se 4p. A shell may have gaps between its marks, so its centre is a mean and needn't be a level. Weight in a distant band can pull a mark far out, and the centre too.", "In reality the 5f states of Np are much changed by spin–orbit coupling and by correlation, which are left out, so their figures are only a rough guide.", "The shares of the highest filled and the lowest empty state are means over any states that are degenerate with them. Those within 0.3 eV can differ, since a flatter band nearby can outweigh that state.", "The rest of the states lies in shells that aren't named, such as most elements' outer s, or in no orbital, as between the atoms. Most metals' empty p shells aren't projected on, so their neighbours' counts and shares take in part of that weight.", "The empty d shell of Cs isn't projected on, so the other atoms' shares take in part of that weight.", "The d shells of Y and Np are wide enough to take in part of the neighbours' states, so their weight in the filled states can be too high.", "These states are calculated without spin–orbit coupling, which would split Cs 5p and Se 4p.", "The remaining notes are on the crystal's structure and ground state.", "A partly filled 5f shell has several states in r²SCAN, and a calculation can end in one that is up to 0.1 eV per atom above the lowest, with another gap and another ranking of the magnetic orders.", "The ground state's moments on neptunium are the spins alone, without the orbital moments that spin–orbit coupling brings. The real moments on neptunium, and their order, may be quite different, or they may vanish.", "r²SCAN puts the filled 5f levels of neptunium too high and the empty ones too low, so the real gap may be much wider than r²SCAN's.", "With spin–orbit coupling a gap in r²SCAN+rVV10 is usually too narrow, so it needn't be nearer the real one than the gap without.", "r²SCAN+rVV10 can choose the wrong magnetic order, or give one to a crystal that really has none."], "caution": "The crystal's structure or ground state is in some doubt; see the notes after the results.", "values": {"filled_shells": {"Cs 5p": {"electrons_per_atom": 6.0, "centre_eV": -8.06, "lower_mark_eV": -8.4, "upper_mark_eV": -7.8}, "Y 4d": {"electrons_per_atom": 1.7, "centre_eV": null, "lower_mark_eV": null, "upper_mark_eV": -1.0}, "Np 6d": {"electrons_per_atom": 2.3, "centre_eV": null, "lower_mark_eV": null, "upper_mark_eV": -1.3}, "Np 5f": {"electrons_per_atom": 3.9, "centre_eV": -0.48, "lower_mark_eV": -1.5, "upper_mark_eV": -0.1}, "Se 4p": {"electrons_per_atom": 4.7, "centre_eV": -1.5, "lower_mark_eV": -2.6, "upper_mark_eV": -0.5}}, "shares_within_0.3_eV_of_the_valence_band_top_percent": {"Np 5f": 67, "Se 4p": 29, "Y 4d": 2, "the rest": 2}, "shares_within_0.3_eV_of_the_conduction_band_bottom_percent": {"Np 5f": 77, "Se 4p": 14, "Y 4d": 6, "the rest": 3}, "shares_of_the_highest_filled_state_percent": {"Np 5f": 63, "Se 4p": 33, "Y 4d": 2, "the rest": 1}, "shares_of_the_lowest_empty_state_percent": {"Np 5f": 79, "Y 4d": 11, "Se 4p": 8, "the rest": 3}}, "structure": {"cell": {"a": 7.192, "b": 12.459, "c": 8.826, "beta": 106.1}, "sites": [["Cs", "4g", 0, 0.1686, 0], ["Y", "4h", 0, 0.3332, 0.5], ["Np", "2c", 0, 0, 0.5], ["Se", "4i", 0.2671, 0, 0.3163], ["Se", "8j", 0.2274, 0.1643, 0.684]], "relaxed_in": "r²SCAN+rVV10", "starting_structure": "a calculated one from the Alexandria database"}, "ground_state": {"method": "r²SCAN+rVV10", "program": "our DFT code", "energy_above_hull_meV_per_atom": 0, "magnetic_order": "antiferromagnetic"}, "notes_on_the_results": {"notes": ["Part of Y 4d lies far down, among the s bands, which pull its lower mark down to −10.4 eV, and can pull its centre too, which comes out at −2.49 eV, so neither is given as a value.", "Part of Np 6d lies far down, among the s bands, which pull its lower mark down to −11.7 eV, and can pull its centre too, which comes out at −3.30 eV, so neither is given as a value.", "The highest energy at which Cs 5p holds most of the states is −7.78 eV, and the next band begins 4.55 eV above that.", "The remaining notes are on the crystal's structure and ground state.", "The spins lie 7.2 Å or more apart and hardly couple, so they would be paramagnetic at all but the lowest temperatures.", "The ground state's band edges weren't searched for again with spin–orbit coupling, so its gap with that may be too wide."]}, "run_times": {"this_property": ["Our DFT code, r²SCAN+rVV10 single point with density of states (22 atoms, 36 k-points, 280-point k-mesh for the density of states, spin-polarised): 6.8 min on 16 vCPUs (Intel Xeon)."]}}